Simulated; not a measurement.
{"formula": "YbHgF4", "space_group": "P4/mmm", "property": "electric field gradients and quadrupole couplings", "method": {"name": "r²SCAN", "program": "dft", "known_error": "These runs use the DFT code's usual PAW data, as the ground state did."}, "notes": ["The gradients are for atoms at rest. Vzz is the tensor's principal value of largest size. A coupling is the size of eQVzz/h, for the isotope's tabulated quadrupole moment Q (Stone, IAEA, INDC(NDS)-0833, 2021).", "Spin–orbit coupling is left out, which can move the gradients at and beside Yb and Hg. In our tests it moved some heavy elements' by next to nothing, and Bi's in Bi₂Se₃ by over half.", "We haven't compared a gradient at Hg with measurement, so the known error doesn't cover it.", "The gradients are those of the magnetic state, whose order, uneven filling of the orbitals or slight distortion can give a site a gradient or an asymmetry that the structure's symmetry forbids. Where it makes a site's atoms differ, the largest is given. An NQR line leaves out the hyperfine field of that order, which would split it.", "The remaining notes are on the crystal's structure and ground state.", "r²SCAN binds trivalent Yb too weakly, by about 0.6 eV for each Yb atom beyond its usual error, and divalent YbCl₂ by 0.4, in our tests against measurement. It also puts Yb's filled 4f levels too high, which narrows the gap of a compound of divalent Yb or closes it.", "r²SCAN can give a metal moments that are too large, or that the real one lacks, and can choose the wrong order."], "caution": "Some of these results are doubtful; see the notes after them.", "values": {"sites": {"Yb": {"Vzz_1e21_V_per_m2": null}, "Hg": {"Vzz_1e21_V_per_m2": -8.72, "asymmetry": 0.0, "Vzz_axis": "along c", "isotope": "201Hg", "quadrupole_coupling_size_MHz": 81.6, "highest_NQR_line_MHz": 40.8}, "F": {"Vzz_1e21_V_per_m2": -0.87, "asymmetry": 0.03}}}, "structure": {"cell": {"a": 3.826, "c": 6.004}, "sites": [["Yb", "1a", 0, 0, 0], ["Hg", "1d", 0.5, 0.5, 0.5], ["F", "4i", 0, 0.5, 0.2122]], "relaxed_in": "r²SCAN", "starting_structure": "a calculated one from the Open Quantum Materials Database"}, "ground_state": {"method": "r²SCAN", "program": "dft", "energy_above_hull_meV_per_atom": 185, "magnetic_order": "ferromagnetic", "kind_of_order_is_decided_in_this_method": false}, "notes_on_the_results": {"notes": ["In 10²¹ V/m², Vzz comes out as +4.12 (asymmetry 0.00) at Yb. That isn't given as a value, since the f shell may be partly filled, and this calculation can't be relied on for which of its orbitals are filled.", "At F, a coarser mesh of k-points may change the gradient by up to a quarter, or by 0.04 × 10²¹ V/m² where it is small.", "The remaining notes are on the crystal's structure and ground state.", "The magnetic order is undecided, since the lowest states are too close to rank with confidence.", "With an open 4f shell on Yb, the crystal may really have a gap: in our tests r²SCAN left none in NaYbS₂, to which HSE06 gave 2.2 eV."]}, "run_times": {"this_property": ["r²SCAN single point with electric field gradients (6 atoms, 4,356 k-points, spin-polarised): 96 s on 4 vCPUs (Intel Xeon).", "r²SCAN single point with electric field gradients on a coarser k-mesh as a check (6 atoms, 2,016 k-points, spin-polarised): 54 s on 4 vCPUs (Intel Xeon).", "Together these used 10 vCPU-minutes."]}}